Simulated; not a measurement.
{"formula": "Ca2Ir2GaSn3", "space_group": "Cm", "property": "Mössbauer parameters", "of": {"nucleus": "193Ir"}, "method": {"name": "r²SCAN", "program": "dft", "known_error": "These runs use's own PAW data, which differ from the ground state's."}, "notes": ["Spin–orbit coupling is left out, which can move the gradients at and beside Ir and Sn. In our tests it moved some heavy elements' by next to nothing, and Bi's in Bi₂Se₃ by over half."], "values": {"sites": {"Ir1": {"isomer_shift_mm_per_s": 0.13, "quadrupole_splitting_mm_per_s": -1.22, "Vzz_1e21_V_per_m2": -7.86, "asymmetry": 0.24, "Vzz_axis": "along b"}, "Ir2": {"isomer_shift_mm_per_s": 0.06, "quadrupole_splitting_mm_per_s": -1.39, "Vzz_1e21_V_per_m2": -8.86, "asymmetry": 0.35, "Vzz_axis": "along b"}}, "mean_isomer_shift_mm_per_s": 0.09}, "structure": {"cell": {"a": 10.791, "b": 4.298, "c": 7.41, "beta": 90.12}, "sites": [["Ca", "2a", 0, 0, 0], ["Ca", "2a", 0.1358, 0, 0.5248], ["Ir", "2a", 0.2742, 0, 0.9953], ["Ir", "2a", 0.8502, 0, 0.5053], ["Ga", "2a", 0.7256, 0, 0.8061], ["Sn", "2a", 0.4177, 0, 0.2987], ["Sn", "2a", 0.4235, 0, 0.7067], ["Sn", "2a", 0.7066, 0, 0.2015]], "relaxed_in": "r²SCAN", "starting_structure": "a calculated one from the Open Quantum Materials Database"}, "ground_state": {"method": "r²SCAN", "program": "dft", "energy_above_hull_meV_per_atom": 10, "magnetic_order": "none"}, "notes_on_the_results": {"notes": ["The parameters are for atoms at rest. Velocities are for the γ ray of 73 keV. The splitting has the sign of eQVzz, for the ground level's tabulated quadrupole moment Q of +751 mb (Stone, IAEA, INDC(NDS)-0833, 2021). A site's number counts its element's sites in the structure's order.", "By Löwdin's projections in the DFT code, Ir1's d orbitals hold 8.23 electrons, and dxy + dx²−y² − (dxz + dyz)/2 − dz² is −0.03, with z along the axis of Vzz; Ir2's d orbitals hold 8.23 electrons, and dxy + dx²−y² − (dxz + dyz)/2 − dz² is −0.04, with z along the axis of Vzz. These counts move charge from anions to cations, so they compare only between sites with like neighbours, and to about 0.03 electron. A positive imbalance makes Vzz more positive, but uneven p orbitals, which aren't counted, often outweigh it.", "The isomer shift is against Ir metal, from the density at the nucleus by a straight line that is fitted to the measured shifts of 7 sites. So few sites make the known error itself unsure, and five of them are complex ions, which we calculated in salts of our own choice."]}, "run_times": {"this_property": ["r²SCAN single point with electric field gradients (8 atoms, 2,304 k-points): 2.6 min on 16 vCPUs (Intel Xeon).", "r²SCAN single point with electric field gradients on a coarser k-mesh as a check (8 atoms, 1,080 k-points): 1.8 min on 4 vCPUs (Intel Xeon).", "r²SCAN single point (8 atoms, 540 k-points): 23 s on 16 vCPUs (AMD EPYC).", "Together these used 55 vCPU-minutes."]}}